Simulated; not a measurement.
{"series": "Loss of thf from MCl4(thf) as a neutral molecule, in the gas", "what_changes": "the central atom, M", "about": "These values are gathered from the members' own records, and the series may have further members that aren't given here. A pair of members is compared in the methods that have both. The methods disagree on it if two put it in opposite orders, each by more than any stated margin, and it's otherwise too close to tell if one is within that margin. Signs are counted likewise. A percentage is null where the mean size is within the margin. Agreement between methods doesn't show that they're right.", "quantities": [{"quantity": "the reaction's enthalpy at 298 K, in kJ/mol", "methods_and_checks": ["Single points, in Gaussian bases, on PBE0-D3(BJ) structures, with shared vibrational and spin–orbit terms. CCSD(T) is in a triple-zeta basis, with MP2's correction to quadruple zeta. A member may never have been made. The check that follows covers only the members that are marked as within it. On 25 measured binding enthalpies of neutral ligands (mostly CO on transition metals, and amines and ethers on group 13), ωB97M-V is off by a mean of 13 kJ/mol (12%), and misses the marks that were set beforehand."], "members": [{"member": "TiCl4(thf)", "ωB97M-V": 57.0, "PBE0-D3(BJ)": 51.2, "r²SCAN-D4": 53.4, "ωB97M(2)": 58.9, "CCSD(T)": 61.1}, {"member": "ZrCl4(thf)", "ωB97M-V": 92.3, "PBE0-D3(BJ)": 82.5, "r²SCAN-D4": 84.1, "ωB97M(2)": 92.7, "CCSD(T)": 93.3}, {"member": "HfCl4(thf)", "ωB97M-V": 93.6, "PBE0-D3(BJ)": 83.2, "r²SCAN-D4": 84.8, "ωB97M(2)": 95.6, "CCSD(T)": 94.8}, {"member": "SiCl4(thf)", "note": "In the lowest form found, thf is only loosely held, over 1.3 times the sum of the covalent radii from the centre.", "ωB97M-V": 15.7, "PBE0-D3(BJ)": 12.9, "r²SCAN-D4": 13.4, "ωB97M(2)": 14.9, "CCSD(T)": 14.7}, {"member": "GeCl4(thf)", "note": "In the lowest form found, thf is only loosely held, over 1.3 times the sum of the covalent radii from the centre.", "ωB97M-V": 18.1, "PBE0-D3(BJ)": 14.8, "r²SCAN-D4": 14.3, "ωB97M(2)": 17.1, "CCSD(T)": 17.7}, {"member": "SnCl4(thf)", "ωB97M-V": 54.4, "PBE0-D3(BJ)": 46.2, "r²SCAN-D4": 51.7, "ωB97M(2)": 53.5, "CCSD(T)": 52.4}], "agreement": {"margin": 4.0, "all methods": {"on_each_member's_sign": {"agree": 6, "disagree": 0}, "on_each_pair's_order": {"agree": 12, "disagree": 0, "too_close_to_tell": 3}}, "PBE0-D3(BJ) against ωB97M-V": {"on_each_member's_sign": {"agree": 6, "disagree": 0}, "on_each_pair's_order": {"agree": 12, "disagree": 0, "too_close_to_tell": 3}, "mean_difference": -6.72, "mean_absolute_difference_as_percent_of_the_mean_size": 12.2, "mean_absolute_difference_in_changes_between_members_as_percent_of_their_mean_size": 9.7}, "r²SCAN-D4 against ωB97M-V": {"on_each_member's_sign": {"agree": 6, "disagree": 0}, "on_each_pair's_order": {"agree": 12, "disagree": 0, "too_close_to_tell": 3}, "mean_difference": -4.9, "mean_absolute_difference_as_percent_of_the_mean_size": 8.9, "mean_absolute_difference_in_changes_between_members_as_percent_of_their_mean_size": 8.0}, "ωB97M(2) against ωB97M-V": {"on_each_member's_sign": {"agree": 6, "disagree": 0}, "on_each_pair's_order": {"agree": 12, "disagree": 0, "too_close_to_tell": 3}, "mean_difference": 0.267, "mean_absolute_difference_as_percent_of_the_mean_size": 2.1, "mean_absolute_difference_in_changes_between_members_as_percent_of_their_mean_size": 4.0}, "CCSD(T) against ωB97M-V": {"on_each_member's_sign": {"agree": 6, "disagree": 0}, "on_each_pair's_order": {"agree": 12, "disagree": 0, "too_close_to_tell": 3}, "mean_difference": 0.483, "mean_absolute_difference_as_percent_of_the_mean_size": 2.9, "mean_absolute_difference_in_changes_between_members_as_percent_of_their_mean_size": 6.3}}}, {"quantity": "the length of the bond that breaks, in Å", "methods_and_checks": ["Relaxed in PBE0-D3(BJ), in the DFT code. On 33 measured gas-phase bond lengths, PBE0-D3(BJ) is off by a mean of 0.009 Å (0.5%), and passes the marks that were set beforehand."], "members": [{"member": "TiCl4(thf)", "PBE0-D3(BJ)": 2.215}, {"member": "ZrCl4(thf)", "PBE0-D3(BJ)": 2.312}, {"member": "HfCl4(thf)", "PBE0-D3(BJ)": 2.288}, {"member": "SnCl4(thf)", "PBE0-D3(BJ)": 2.364}]}]}